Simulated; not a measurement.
{"formula": "Sr3MgPdO6", "space_group": "R-3c", "property": "spin–orbit splittings at the band edges", "method": {"name": "r²SCAN with spin–orbit coupling", "program": "dft", "known_error": "In our tests on 11 semiconductors with no atom heavier than tellurium, r²SCAN's split-off energies were typically 5% under the measured ones (in Carrier and Wei, arXiv:cond-mat/0403409), while its gaps are usually too narrow, and its spin splittings have had only one test against measurement (Sakano et al., arXiv:1205.3005)."}, "notes": ["The bands, and so the gap, were made self-consistent with spin–orbit coupling, with no atom moved.", "The crystal has an inversion, which with time reversal keeps every level twofold, so no band's spins are split.", "Coordinates of k are in the reciprocal axes of the conventional cell.", "The remaining notes are on the crystal's structure and ground state.", "In our tests on compounds of Rh, Ir, Pd, Pt or Au with oxygen or a halogen, the gap in r²SCAN was typically 30 to 50% narrower than HSE06's, which may itself be too wide."], "structure": {"cell": {"a": 9.635, "c": 11.014}, "sites": [["Sr", "18e", 0.3667, 0, 0.25], ["Mg", "6a", 0, 0, 0.25], ["Pd", "6b", 0, 0, 0], ["O", "36f", 0.0218, 0.1726, 0.3851]], "relaxed_in": "r²SCAN", "starting_structure": "a guess, made by putting other elements into another crystal's structure, and relaxing or resizing it with learned potentials"}, "values": {"r²SCAN_gap_without_the_coupling_eV": 2.64, "r²SCAN_gap_with_the_coupling_eV": 2.62, "valence_top_at": "zone-boundary point k = (0.5, 0.5, 0)", "conduction_bottom_at": "Γ", "valence_spin_splitting_meV": 0, "valence_spin_splitting_coefficient_α_eV_Å": 0, "conduction_spin_splitting_meV": 0, "conduction_spin_splitting_coefficient_α_eV_Å": 0}, "ground_state": {"method": "r²SCAN", "program": "dft", "energy_above_hull_meV_per_atom": 0, "magnetic_order": "none"}, "notes_on_the_results": {"notes": ["Without the coupling, neither edge is a threefold level that lies clear of the other bands, so no split-off energy is given."]}, "run_times": {"this_property": ["r²SCAN+SOC single point with band energies (22 atoms, 32 k-points, with a search for the band edges over many further k-points): 18 s on 16 vCPUs (AMD EPYC)."]}}